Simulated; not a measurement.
{"formula": "AuSn4", "space_group": "Ccce", "property": "thermal expansion", "method": {"name": "the quasi-harmonic approximation to first order (Grüneisen's relation), by finite displacements in r²SCAN", "program": "The DFT code for the forces and stresses, with our own scripts for the phonons and their sums", "known_error": "In our test of r²SCAN on 24 metals, mostly elements, the mean coefficient near 300 K was typically 10% from the measured one, and nine in ten were within 27%, while along an axis r²SCAN and PBEsol differed by up to 7 × 10⁻⁶/K in seven metals, and by 17 in a layered one."}, "notes": ["The phonons are frozen waves at 2 special wavevectors, in supercells of up to 40 atoms, with the crystal pulled and pushed by up to 0.8%.", "The modes and the stiffness are kept as at 0 K, so above 300 K a real crystal's coefficient usually rises further than these do.", "The full quasi-harmonic approximation, which lets the crystal soften as it swells, is no surer than the first order. Here the full approximation takes each frequency as a straight line in the strain. In our test on seven cubic crystals, a fifth to a third of its rise over the first-order value came from that simplification.", "In our test, a finer set of wavevectors typically moved the Grüneisen parameter of a group of modes by under 0.1, but by up to 0.4, and its mean frequency by up to 6%.", "The listed modes are at the volume of 0 K, and their Grüneisen parameters are for pressure from all sides. A single mode's is less sure than a group's, above all at a low frequency.", "In a metal the axes are much less sure than their mean.", "Left out are defects, melting and other changes of phase, and any anharmonicity beyond the modes' shift with strain.", "A mean coefficient is over the directions, and at one temperature unless a range is named. The bulk moduli are Reuss's bound. Those at 0 and 300 K are the static lattice's at those temperatures' volumes, so they have only the softening that comes from swelling. The modes are grouped by frequency, and their Grüneisen parameters are weighted by heat capacity. Those, the thermal pressures and any compliances are at the volume of 0 K with zero-point motion, and the mean coefficient is the thermal pressure over three times the modulus there.", "Wavevectors q are in the reciprocal axes of the conventional cell.", "The values leave out spin–orbit coupling.", "The remaining notes are on the crystal's structure and ground state.", "r²SCAN puts grey tin, the reference for Sn, about 0.1 eV per atom too far below white tin, the metal (against the real difference in Mehl et al., arXiv:2010.07168). So a metal's formation energy can be about 0.1 eV too high for each Sn atom, as our fit to measured intermetallics also finds, with a wide scatter. That changes its energy above the hull only where elemental Sn is a competing phase."], "caution": "Some of these results are doubtful; see the notes after them.", "structure": {"origin_choice": 2, "cell": {"a": 6.577, "b": 11.854, "c": 6.538}, "sites": [["Au", "4a", 0, 0.25, 0.25], ["Sn", "16i", 0.1647, 0.1194, 0.5852]], "relaxed_in": "r²SCAN", "starting_structure": "a calculated one from the Materials Project"}, "values": {"mean_linear_expansion_at_300_K_1e-6_per_K": 19.9, "expansion_by_axis_at_300_K_1e-6_per_K": {"a": 28, "b": 10.9, "c": 21}, "thermal_pressure_by_axis_at_300_K_MPa_per_K": {"a": 3.9, "b": 3.1, "c": 3.7}, "compliances_at_0_K_per_TPa": {"S11": 15.9, "S22": 19.8, "S33": 14.3, "S12": -7.42, "S13": -3.21, "S23": -5.99}, "mean_linear_expansion_by_temperature_1e-6_per_K": {"100 K": 17.5, "200 K": 19.5, "300 K": 19.9, "400 K": 20, "500 K": 20, "700 K": null, "1000 K": null, "1300 K": null}, "mean_linear_expansion_from_300_to_1000_K_1e-6_per_K": null, "fully_quasi_harmonic_expansion_at_300_K_1e-6_per_K": 24, "electrons_part_of_expansion_1e-6_per_K": 0.2, "mean_gruneisen_parameter_at_300_K": 2.21, "mean_frequency_by_third_of_the_modes_cm-1": {"lowest": 44, "middle": 84, "highest": 118}, "gruneisen_parameter_by_third_of_the_modes": {"lowest": 1.8, "middle": 2.4, "highest": 2.5}, "part_of_mean_expansion_by_third_of_the_modes_1e-6_per_K": {"lowest": 5.5, "middle": 7.0, "highest": 7.2}, "thermal_pressure_at_300_K_MPa_per_K": 3.6, "zero_point_swelling_percent_of_volume": 0.37, "volume_at_300_K_Å3_per_atom": 25.96, "density_at_300_K_g_per_cm3": 8.6, "static_bulk_modulus_GPa": 61, "bulk_modulus_at_0_K_GPa": 60, "bulk_modulus_at_300_K_GPa": 55, "heat_capacity_at_constant_pressure_at_300_K_J_per_K_mol_atoms": 25.8, "specific_heat_at_300_K_J_per_g_K": 0.192, "electrons_part_of_heat_capacity_J_per_K_mol_atoms": 0.3, "calculated_wavevectors": [{"at": "q = (1/2, 0, 0)", "percent_of_zone": 50.0, "modes_as_cm-1_and_gruneisen_parameter": [[30, 1.4], [35, 1.7], [38, 2.4], [39, 1.4], [39, 1.0], [39, 2.4], [44, 1.5], [52, 3.2], [54, 2.1], [57, 1.3], [62, 2.2], [71, 2.0], [73, 1.8], [77, 2.5], [81, 2.1], [92, 2.4], [92, 2.4], [94, 2.3], [98, 2.4], [105, 2.0], [109, 2.5], [110, 2.7], [111, 2.0], [111, 1.9], [114, 2.8], [115, 2.5], [120, 2.7], [127, 2.8], [127, 2.5], [129, 2.6]]}, {"at": "q = (1/2, 0, 1/2)", "percent_of_zone": 50.0, "modes_as_cm-1_and_gruneisen_parameter": [[37, 1.4], [37, 1.4], [40, 1.7], [40, 1.7], [41, 1.8], [41, 1.8], [49, 1.9], [49, 1.9], [56, 2.5], [56, 2.5], [57, 2.3], [57, 2.3], [76, 2.5], [76, 2.5], [78, 2.4], [78, 2.4], [98, 3.1], [98, 3.1], [104, 2.1], [104, 2.1], [109, 2.3], [109, 2.3], [116, 2.3], [116, 2.3], [118, 2.4], [118, 2.4], [126, 2.5], [126, 2.5], [128, 2.5], [128, 2.5]]}]}, "measured": ["The measured linear thermal expansion is 19.7 × 10⁻⁶/K, at 298 K, by x-ray diffraction, on a single crystal, for the crystal whose published structure has space group Aea2 (Kubiak and Wołcyrz, 1984).", "Measured on AuSn4 (Aea2): density 8.931 g/cm³ (297.8 K, specific gravity of alloy at this composition).", "Measured on AuSn4 (η, PtSn4 type, Aea2): density 9.2 g/cm³.", "Measured: linear thermal expansion coefficient 22.92 10⁻⁶/K (along c, 298 K, Bond X-ray diffractometry).", "Measured on Sn4Au (Aea2): volume 24.84 Å³/atom (diffraction)."], "ground_state": {"method": "r²SCAN", "program": "dft", "energy_above_hull_meV_per_atom": 85, "magnetic_order": "none"}, "notes_on_the_results": {"notes": ["The wavevectors were chosen by the learned potentials PET-OMAD and PET-MAD, which give 9.6 and 15.0 × 10⁻⁶/K for the mean coefficient, on structures that the potentials relaxed and DFT didn't. To judge by them, this set may miss the mean coefficient by 0.2 × 10⁻⁶/K, and an axis by 2.0.", "By 700 K its length along an axis has changed by over 1.7%, beyond which this first-order theory isn't trusted. At face value, and if the crystal stays solid, its mean coefficients in 10⁻⁶/K are 20.4 at 700 K, 20.6 at 1000 K, 20.8 at 1300 K and an average of 20.3 from 300 to 1000 K, none of which is counted as a result.", "No mode at these wavevectors has a negative Grüneisen parameter.", "In DFT the crystal has no imaginary mode at the wavevectors that were calculated for these numbers, near the volume that zero-point motion gives it. The electrons are smeared by 0.25 eV, which can hide an instability that comes from states near the Fermi level. The crystal is stable throughout the zone in the learned potentials PET-OMAD, PET-MAD and PET-OMat, on structures that the potentials relaxed and DFT didn't.", "A separate calculation of its harmonic spectrum, by frozen waves, found no imaginary mode at its own wavevectors."]}, "run_times": {"this_property": ["The learned potential PET-OMAD, relaxation, and quasi-harmonic phonons in supercells (10-atom unit cell): 1.9 min on 4 vCPUs (AMD EPYC).", "The learned potential PET-MAD, relaxation, and quasi-harmonic phonons in supercells (10-atom unit cell): 2.0 min on 4 vCPUs (AMD EPYC).", "The learned potential PET-OMat, relaxation, and quasi-harmonic phonons in supercells (10-atom unit cell): 1.9 min on 4 vCPUs (AMD EPYC).", "r²SCAN single point, 22 runs (10 atoms, 240 k-points): 29 to 48 s each on 4 vCPUs (AMD EPYC), summing to 13 min.", "r²SCAN single point, 48 runs (40 atoms, 36 k-points): 61 s to 3.4 min each on 16 vCPUs, summing to 67 min.", "Together these used 19 vCPU-hours."]}}